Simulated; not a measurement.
{"series": "Ions by the loss of X from SiH2X2, in the gas", "what_changes": "the ligand X", "about": "These values are gathered from the members' own records, and the series may have further members that aren't given here. A pair of members is compared in the methods that have both. The methods disagree on it if two put it in opposite orders, each by more than any stated margin, and it's otherwise too close to tell if one is within that margin. Signs are counted likewise. A percentage is null where the mean size is within the margin. Agreement between methods doesn't show that they're right.", "quantities": [{"quantity": "the threshold at 0 K of dissociative attachment, with the electron on what is lost, in eV", "methods_and_checks": ["A threshold is the least energy that an electron has to bring for the parts at rest, with no barrier or resonance calculated, and a negative one means that the step gives out energy. Single points in PySCF, in a triple-zeta basis with diffuse functions (quadruple zeta for CCSD(T)), on ωB97X-D3(BJ) structures, with a shared spin–orbit shift and, unless the value is vertical, zero-point energy. A member may never have been made. Each ion has the lowest form that any start reached. Other isomers weren't searched for, and may lie lower. Thresholds of attachment aren't checked against measurements."], "members": [{"member": "e⁻ + SiH2Me2 → SiH2Me + CH3⁻ (X = Me)", "ωB97M-V": 3.84, "PBE0-D3(BJ)": 3.77, "r²SCAN-D4": 3.65, "B2GP-PLYP-D3(BJ)": 3.8, "CCSD(T)": 3.76}, {"member": "e⁻ + SiH2Et2 → SiH2Et + C2H5⁻ (X = Et)", "ωB97M-V": 3.93, "PBE0-D3(BJ)": 3.86, "r²SCAN-D4": 3.73, "B2GP-PLYP-D3(BJ)": 3.9, "CCSD(T)": 3.87}, {"member": "e⁻ + Si3H8 → Si2H5 + SiH3⁻ (X = SiH3, silyl)", "ωB97M-V": 1.78, "PBE0-D3(BJ)": 1.8, "r²SCAN-D4": 1.69, "B2GP-PLYP-D3(BJ)": 1.91, "CCSD(T)": 1.82}, {"member": "e⁻ + SiH2F2 → SiH2F + F⁻ (X = F)", "ωB97M-V": 3.48, "PBE0-D3(BJ)": 3.32, "r²SCAN-D4": 3.36, "B2GP-PLYP-D3(BJ)": 3.41, "CCSD(T)": 3.51}, {"member": "e⁻ + SiH2Cl2 → SiH2Cl + Cl⁻ (X = Cl)", "ωB97M-V": 1.19, "PBE0-D3(BJ)": 1.1, "r²SCAN-D4": 1.04, "B2GP-PLYP-D3(BJ)": 1.14, "CCSD(T)": 1.19}, {"member": "e⁻ + SiH2Br2 → SiH2Br + Br⁻ (X = Br)", "ωB97M-V": 0.68, "PBE0-D3(BJ)": 0.6, "r²SCAN-D4": 0.52, "B2GP-PLYP-D3(BJ)": 0.65, "CCSD(T)": 0.64}, {"member": "e⁻ + SiH2I2 → SiH2I + I⁻ (X = I)", "ωB97M-V": 0.12, "PBE0-D3(BJ)": 0.08, "r²SCAN-D4": -0.04, "B2GP-PLYP-D3(BJ)": 0.13, "CCSD(T)": 0.07}, {"member": "e⁻ + SiH2(NH2)2 → SiH2(NH2) + NH2⁻ (X = NH2, amido)", "ωB97M-V": 3.93, "PBE0-D3(BJ)": 3.82, "r²SCAN-D4": 3.71, "B2GP-PLYP-D3(BJ)": 3.86, "CCSD(T)": 3.84}, {"member": "e⁻ + SiH2(NHtBu)2 → SiH2(NHtBu) + NHtBu⁻ (X = NHtBu, tert-butylamido)", "ωB97M-V": 3.63, "PBE0-D3(BJ)": 3.47, "r²SCAN-D4": 3.31, "B2GP-PLYP-D3(BJ)": 3.54}, {"member": "e⁻ + SiH2(NMe2)2 → SiH2(NMe2) + NMe2⁻ (X = NMe2, dimethylamido)", "ωB97M-V": 3.52, "PBE0-D3(BJ)": 3.34, "r²SCAN-D4": 3.18, "B2GP-PLYP-D3(BJ)": 3.47, "CCSD(T)": 3.5}, {"member": "e⁻ + SiH2(NEt2)2 → SiH2(NEt2) + NEt2⁻ (X = NEt2, diethylamido)", "ωB97M-V": 3.33, "PBE0-D3(BJ)": 3.14, "r²SCAN-D4": 2.95, "B2GP-PLYP-D3(BJ)": 3.27}, {"member": "e⁻ + SiH2(OH)2 → SiH2(OH) + OH⁻ (X = OH, hydroxo)", "ωB97M-V": 3.92, "PBE0-D3(BJ)": 3.78, "r²SCAN-D4": 3.74, "B2GP-PLYP-D3(BJ)": 3.82, "CCSD(T)": 3.85}, {"member": "e⁻ + SiH2(OMe)2 → SiH2(OMe) + OCH3⁻ (X = OMe, methoxo)", "ωB97M-V": 3.56, "PBE0-D3(BJ)": 3.35, "r²SCAN-D4": 3.29, "B2GP-PLYP-D3(BJ)": 3.52, "CCSD(T)": 3.57}, {"member": "e⁻ + SiH2(OEt)2 → SiH2(OEt) + OEt⁻ (X = OEt, ethoxo)", "ωB97M-V": 3.46, "PBE0-D3(BJ)": 3.24, "r²SCAN-D4": 3.16, "B2GP-PLYP-D3(BJ)": 3.4, "CCSD(T)": 3.45}], "agreement": {"margin": 0.05, "all methods": {"on_each_member's_sign": {"agree": 13, "disagree": 0, "too_close_to_tell": 1}, "on_each_pair's_order": {"agree": 79, "disagree": 2, "too_close_to_tell": 10}}, "PBE0-D3(BJ) against ωB97M-V": {"on_each_member's_sign": {"agree": 14, "disagree": 0}, "on_each_pair's_order": {"agree": 82, "disagree": 0, "too_close_to_tell": 9}, "mean_difference": -0.121, "mean_absolute_difference_as_percent_of_the_mean_size": 4.3, "mean_absolute_difference_in_changes_between_members_as_percent_of_their_mean_size": 5.9}, "r²SCAN-D4 against ωB97M-V": {"on_each_member's_sign": {"agree": 13, "disagree": 0, "too_close_to_tell": 1}, "on_each_pair's_order": {"agree": 81, "disagree": 1, "too_close_to_tell": 9}, "mean_difference": -0.22, "mean_absolute_difference_as_percent_of_the_mean_size": 7.6, "mean_absolute_difference_in_changes_between_members_as_percent_of_their_mean_size": 7.4}, "B2GP-PLYP-D3(BJ) against ωB97M-V": {"on_each_member's_sign": {"agree": 14, "disagree": 0}, "on_each_pair's_order": {"agree": 83, "disagree": 0, "too_close_to_tell": 8}, "mean_difference": -0.0393, "mean_absolute_difference_as_percent_of_the_mean_size": 2.1, "mean_absolute_difference_in_changes_between_members_as_percent_of_their_mean_size": 3.9}, "CCSD(T) against ωB97M-V": {"on_each_member's_sign": {"agree": 12, "disagree": 0}, "on_each_pair's_order": {"agree": 59, "disagree": 0, "too_close_to_tell": 7}, "mean_difference": -0.0283, "mean_absolute_difference_as_percent_of_the_mean_size": 1.5, "mean_absolute_difference_in_changes_between_members_as_percent_of_their_mean_size": 3.4}}}, {"quantity": "the threshold at 0 K of dissociative ionisation, in eV", "methods_and_checks": ["A threshold is the least energy that an electron has to bring for the parts at rest, with no barrier or resonance calculated, and a negative one means that the step gives out energy. Single points in PySCF, in a triple-zeta basis with diffuse functions (quadruple zeta for CCSD(T)), on ωB97X-D3(BJ) structures, with a shared spin–orbit shift and, unless the value is vertical, zero-point energy. A member may never have been made. Each ion has the lowest form that any start reached. Other isomers weren't searched for, and may lie lower. The check that follows covers only the members that are marked as within it. On 16 measured thresholds of dissociative ionisation (of halomethanes, three hydrides and three carbonyls), ωB97M-V is off by a mean of 0.25 eV (2.1%), which passes the limit of 3% that was set beforehand, as do its trends."], "members": [{"member": "e⁻ + SiH2Me2 → SiH2Me⁺ + CH3 + 2 e⁻ (X = Me)", "ωB97M-V": 11.1, "PBE0-D3(BJ)": 11.12, "r²SCAN-D4": 11.03, "B2GP-PLYP-D3(BJ)": 11.02, "CCSD(T)": 11.17}, {"member": "e⁻ + SiH2Et2 → SiH2Et⁺ + C2H5 + 2 e⁻ (X = Et)", "ωB97M-V": 10.62, "PBE0-D3(BJ)": 10.57, "r²SCAN-D4": 10.46, "B2GP-PLYP-D3(BJ)": 10.61, "CCSD(T)": 10.73}, {"member": "e⁻ + Si3H8 → Si2H5⁺ + SiH3 + 2 e⁻ (X = SiH3, silyl)", "ωB97M-V": 10.73, "PBE0-D3(BJ)": 10.85, "r²SCAN-D4": 10.81, "B2GP-PLYP-D3(BJ)": 10.71, "CCSD(T)": 10.82}, {"member": "e⁻ + SiH2F2 → SiH2F⁺ + F + 2 e⁻ (X = F)", "ωB97M-V": 14.77, "PBE0-D3(BJ)": 14.74, "r²SCAN-D4": 14.91, "B2GP-PLYP-D3(BJ)": 14.79, "CCSD(T)": 14.9}, {"member": "e⁻ + SiH2Cl2 → SiH2Cl⁺ + Cl + 2 e⁻ (X = Cl)", "ωB97M-V": 12.53, "PBE0-D3(BJ)": 12.59, "r²SCAN-D4": 12.65, "B2GP-PLYP-D3(BJ)": 12.47, "CCSD(T)": 12.56}, {"member": "e⁻ + SiH2Br2 → SiH2Br⁺ + Br + 2 e⁻ (X = Br)", "ωB97M-V": 11.6, "PBE0-D3(BJ)": 11.75, "r²SCAN-D4": 11.8, "B2GP-PLYP-D3(BJ)": 11.61, "CCSD(T)": 11.67}, {"member": "e⁻ + SiH2I2 → SiH2I⁺ + I + 2 e⁻ (X = I)", "ωB97M-V": 10.61, "PBE0-D3(BJ)": 10.78, "r²SCAN-D4": 10.76, "B2GP-PLYP-D3(BJ)": 10.62, "CCSD(T)": 10.62}, {"member": "e⁻ + SiH2(NH2)2 → SiH2(NH2)⁺ + NH2 + 2 e⁻ (X = NH2, amido)", "ωB97M-V": 11.18, "PBE0-D3(BJ)": 11.15, "r²SCAN-D4": 11.1, "B2GP-PLYP-D3(BJ)": 11.13, "CCSD(T)": 11.22}, {"member": "e⁻ + SiH2(NHtBu)2 → SiH2(NHtBu)⁺ + NHtBu + 2 e⁻ (X = NHtBu, tert-butylamido)", "ωB97M-V": 10.47, "PBE0-D3(BJ)": 10.36, "r²SCAN-D4": 10.27, "B2GP-PLYP-D3(BJ)": 10.39}, {"member": "e⁻ + SiH2(NMe2)2 → SiH2(NMe2)⁺ + NMe2 + 2 e⁻ (X = NMe2, dimethylamido)", "ωB97M-V": 10.18, "PBE0-D3(BJ)": 10.12, "r²SCAN-D4": 10.0, "B2GP-PLYP-D3(BJ)": 10.13, "CCSD(T)": 10.24}, {"member": "e⁻ + SiH2(NEt2)2 → SiH2(NEt2)⁺ + NEt2 + 2 e⁻ (X = NEt2, diethylamido)", "ωB97M-V": 10.03, "PBE0-D3(BJ)": 9.93, "r²SCAN-D4": 9.8, "B2GP-PLYP-D3(BJ)": 9.98}, {"member": "e⁻ + SiH2(OH)2 → SiH2(OH)⁺ + OH + 2 e⁻ (X = OH, hydroxo)", "ωB97M-V": 12.79, "PBE0-D3(BJ)": 12.77, "r²SCAN-D4": 12.82, "B2GP-PLYP-D3(BJ)": 12.79, "CCSD(T)": 12.91}, {"member": "e⁻ + SiH2(OMe)2 → SiH2(OMe)⁺ + OCH3 + 2 e⁻ (X = OMe, methoxo)", "ωB97M-V": 11.92, "PBE0-D3(BJ)": 11.84, "r²SCAN-D4": 11.85, "B2GP-PLYP-D3(BJ)": 11.95, "CCSD(T)": 12.08}, {"member": "e⁻ + SiH2(OEt)2 → SiH2(OEt)⁺ + OEt + 2 e⁻ (X = OEt, ethoxo)", "note": "OEt keeps 1 imaginary mode, of up to 64i cm⁻¹, which pushing the atoms that way didn't remove.", "ωB97M-V": 11.78, "PBE0-D3(BJ)": 11.69, "r²SCAN-D4": 11.69, "B2GP-PLYP-D3(BJ)": 11.82, "CCSD(T)": 11.97}], "agreement": {"margin": 0.05, "all methods": {"on_each_member's_sign": {"agree": 14, "disagree": 0}, "on_each_pair's_order": {"agree": 86, "disagree": 2, "too_close_to_tell": 3}}, "PBE0-D3(BJ) against ωB97M-V": {"on_each_member's_sign": {"agree": 14, "disagree": 0}, "on_each_pair's_order": {"agree": 88, "disagree": 1, "too_close_to_tell": 2}, "mean_difference": -0.00357, "mean_absolute_difference_as_percent_of_the_mean_size": 0.7, "mean_absolute_difference_in_changes_between_members_as_percent_of_their_mean_size": 7.7}, "r²SCAN-D4 against ωB97M-V": {"on_each_member's_sign": {"agree": 14, "disagree": 0}, "on_each_pair's_order": {"agree": 87, "disagree": 1, "too_close_to_tell": 3}, "mean_difference": -0.0257, "mean_absolute_difference_as_percent_of_the_mean_size": 1.1, "mean_absolute_difference_in_changes_between_members_as_percent_of_their_mean_size": 12.2}, "B2GP-PLYP-D3(BJ) against ωB97M-V": {"on_each_member's_sign": {"agree": 14, "disagree": 0}, "on_each_pair's_order": {"agree": 90, "disagree": 0, "too_close_to_tell": 1}, "mean_difference": -0.0207, "mean_absolute_difference_as_percent_of_the_mean_size": 0.3, "mean_absolute_difference_in_changes_between_members_as_percent_of_their_mean_size": 3.5}, "CCSD(T) against ωB97M-V": {"on_each_member's_sign": {"agree": 12, "disagree": 0}, "on_each_pair's_order": {"agree": 64, "disagree": 0, "too_close_to_tell": 2}, "mean_difference": 0.09, "mean_absolute_difference_as_percent_of_the_mean_size": 0.8, "mean_absolute_difference_in_changes_between_members_as_percent_of_their_mean_size": 4.6}}}, {"quantity": "the threshold at 0 K of dissociative attachment, with the electron on what remains, in eV", "methods_and_checks": ["A threshold is the least energy that an electron has to bring for the parts at rest, with no barrier or resonance calculated, and a negative one means that the step gives out energy. Single points in PySCF, in a triple-zeta basis with diffuse functions (quadruple zeta for CCSD(T)), on ωB97X-D3(BJ) structures, with a shared spin–orbit shift and, unless the value is vertical, zero-point energy. A member may never have been made. Each ion has the lowest form that any start reached. Other isomers weren't searched for, and may lie lower. Thresholds of attachment aren't checked against measurements."], "members": [{"member": "e⁻ + SiH2Me2 → SiH2Me⁻ + CH3 (X = Me)", "ωB97M-V": 2.72, "PBE0-D3(BJ)": 2.68, "r²SCAN-D4": 2.55, "B2GP-PLYP-D3(BJ)": 2.76, "CCSD(T)": 2.69}, {"member": "e⁻ + SiH2Et2 → SiH2Et⁻ + C2H5 (X = Et)", "ωB97M-V": 2.42, "PBE0-D3(BJ)": 2.37, "r²SCAN-D4": 2.22, "B2GP-PLYP-D3(BJ)": 2.48, "CCSD(T)": 2.42}, {"member": "e⁻ + Si3H8 → Si2H5⁻ + SiH3 (X = SiH3, silyl)", "ωB97M-V": 1.35, "PBE0-D3(BJ)": 1.37, "r²SCAN-D4": 1.25, "B2GP-PLYP-D3(BJ)": 1.48, "CCSD(T)": 1.38}, {"member": "e⁻ + SiH2F2 → SiH2F⁻ + F (X = F)", "ωB97M-V": 5.27, "PBE0-D3(BJ)": 5.16, "r²SCAN-D4": 5.33, "B2GP-PLYP-D3(BJ)": 5.43, "CCSD(T)": 5.4}, {"member": "e⁻ + SiH2Cl2 → SiH2Cl⁻ + Cl (X = Cl)", "ωB97M-V": 2.85, "PBE0-D3(BJ)": 2.86, "r²SCAN-D4": 2.92, "B2GP-PLYP-D3(BJ)": 2.91, "CCSD(T)": 2.86}, {"member": "e⁻ + SiH2Br2 → SiH2Br⁻ + Br (X = Br)", "ωB97M-V": 1.84, "PBE0-D3(BJ)": 1.97, "r²SCAN-D4": 2.02, "B2GP-PLYP-D3(BJ)": 1.99, "CCSD(T)": 1.89}, {"member": "e⁻ + SiH2I2 → SiH2I⁻ + I (X = I)", "ωB97M-V": 0.78, "PBE0-D3(BJ)": 0.97, "r²SCAN-D4": 0.95, "B2GP-PLYP-D3(BJ)": 0.98, "CCSD(T)": 0.82}, {"member": "e⁻ + SiH2(NH2)2 → SiH2(NH2)⁻ + NH2 (X = NH2, amido)", "ωB97M-V": 3.57, "PBE0-D3(BJ)": 3.49, "r²SCAN-D4": 3.44, "B2GP-PLYP-D3(BJ)": 3.66, "CCSD(T)": 3.57}, {"member": "e⁻ + SiH2(NHtBu)2 → SiH2(NHtBu)⁻ + NHtBu (X = NHtBu, tert-butylamido)", "ωB97M-V": 3.19, "PBE0-D3(BJ)": 3.09, "r²SCAN-D4": 2.99, "B2GP-PLYP-D3(BJ)": 3.29}, {"member": "e⁻ + SiH2(NMe2)2 → SiH2(NMe2)⁻ + NMe2 (X = NMe2, dimethylamido)", "ωB97M-V": 2.82, "PBE0-D3(BJ)": 2.74, "r²SCAN-D4": 2.62, "B2GP-PLYP-D3(BJ)": 2.96, "CCSD(T)": 2.89}, {"member": "e⁻ + SiH2(NEt2)2 → SiH2(NEt2)⁻ + NEt2 (X = NEt2, diethylamido)", "ωB97M-V": 2.82, "PBE0-D3(BJ)": 2.72, "r²SCAN-D4": 2.59, "B2GP-PLYP-D3(BJ)": 2.96}, {"member": "e⁻ + SiH2(OH)2 → SiH2(OH)⁻ + OH (X = OH, hydroxo)", "ωB97M-V": 4.38, "PBE0-D3(BJ)": 4.29, "r²SCAN-D4": 4.35, "B2GP-PLYP-D3(BJ)": 4.52, "CCSD(T)": 4.46}, {"member": "e⁻ + SiH2(OMe)2 → SiH2(OMe)⁻ + OCH3 (X = OMe, methoxo)", "ωB97M-V": 3.64, "PBE0-D3(BJ)": 3.51, "r²SCAN-D4": 3.52, "B2GP-PLYP-D3(BJ)": 3.85, "CCSD(T)": 3.8}, {"member": "e⁻ + SiH2(OEt)2 → SiH2(OEt)⁻ + OEt (X = OEt, ethoxo)", "note": "OEt keeps 1 imaginary mode, of up to 64i cm⁻¹, which pushing the atoms that way didn't remove.", "ωB97M-V": 3.62, "PBE0-D3(BJ)": 3.48, "r²SCAN-D4": 3.49, "B2GP-PLYP-D3(BJ)": 3.83, "CCSD(T)": 3.78}], "agreement": {"margin": 0.05, "all methods": {"on_each_member's_sign": {"agree": 14, "disagree": 0}, "on_each_pair's_order": {"agree": 84, "disagree": 0, "too_close_to_tell": 7}}, "PBE0-D3(BJ) against ωB97M-V": {"on_each_member's_sign": {"agree": 14, "disagree": 0}, "on_each_pair's_order": {"agree": 84, "disagree": 0, "too_close_to_tell": 7}, "mean_difference": -0.0407, "mean_absolute_difference_as_percent_of_the_mean_size": 3.1, "mean_absolute_difference_in_changes_between_members_as_percent_of_their_mean_size": 7.8}, "r²SCAN-D4 against ωB97M-V": {"on_each_member's_sign": {"agree": 14, "disagree": 0}, "on_each_pair's_order": {"agree": 85, "disagree": 0, "too_close_to_tell": 6}, "mean_difference": -0.0736, "mean_absolute_difference_as_percent_of_the_mean_size": 4.8, "mean_absolute_difference_in_changes_between_members_as_percent_of_their_mean_size": 11.9}, "B2GP-PLYP-D3(BJ) against ωB97M-V": {"on_each_member's_sign": {"agree": 14, "disagree": 0}, "on_each_pair's_order": {"agree": 86, "disagree": 0, "too_close_to_tell": 5}, "mean_difference": 0.131, "mean_absolute_difference_as_percent_of_the_mean_size": 4.4, "mean_absolute_difference_in_changes_between_members_as_percent_of_their_mean_size": 4.8}, "CCSD(T) against ωB97M-V": {"on_each_member's_sign": {"agree": 12, "disagree": 0}, "on_each_pair's_order": {"agree": 63, "disagree": 0, "too_close_to_tell": 3}, "mean_difference": 0.0583, "mean_absolute_difference_as_percent_of_the_mean_size": 2.2, "mean_absolute_difference_in_changes_between_members_as_percent_of_their_mean_size": 5.0}}}]}